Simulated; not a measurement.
{"formula": "Li3NdHo2Te6", "space_group": "C2/m", "property": "refractive index and optical absorption", "method": {"name": "r²SCAN+rVV10 by independent particles, moved to HSE06's gap, without excitons, local fields, phonons or spin–orbit coupling", "program": "our DFT code", "known_error": "We have no test with 4f electrons held in the core, and in our tests on 54 other crystals with direct gaps over 1.2 eV, it missed the refractive index measured below the gap by 3% on average."}, "notes": ["If p, d or f levels of Te form a band edge, spin–orbit coupling mixes them, which can brighten a weak or forbidden transition, though not one that parity forbids. The 4f electrons of Nd and Ho are held in the core, so every transition from or to them is missing, and the real crystal can absorb light below these onsets.", "The onsets share the error of HSE06's gap. In our tests on six semiconductors with 4f electrons in the core, HSE06's gap was narrower than the measured one, mostly an edge of absorption, by 0.35 eV on average and by up to 0.6.", "Coordinates of k are in the reciprocal axes of the conventional cell.", "The remaining notes are on the crystal's structure and ground state.", "Nd and Ho are calculated as trivalent, with their 4f electrons held in the core, so those moments and levels are left out. Their PAW files are pslibrary's, regenerated with an added f projector that was set by agreement with VASP.", "Without spin–orbit coupling, a narrow gap in r²SCAN+rVV10 of a compound of Sb, Te, Hg or Tl can be too wide as well as too narrow.", "With spin–orbit coupling a gap in r²SCAN+rVV10 is usually too narrow, so it needn't be nearer the real one than the gap without.", "The ground state's values with spin–orbit coupling are our DFT code's without it, plus the changes that VASP finds in r²SCAN, since our DFT code can't add it with our PAW files that hold 4f electrons in the core."], "caution": "Some of these results are doubtful; see the notes after them.", "values": {"refractive_index_at_long_wavelengths": 2.78, "electronic_permittivity": 7.71, "refractive_index_at_589_nm": 3.18, "refractive_index_at_589_nm_by_polarisation": {"perpendicular to the ab plane": 3.0, "along b": 3.26, "along a": 3.26}, "birefringence_at_long_wavelengths": 0.133, "birefringence_at_589_nm": 0.262, "abbe_number": null, "onset_of_direct_absorption_at_1_per_μm_eV": 2.73, "onset_above_band_gap_eV": 1.25, "onset_of_direct_absorption_at_10_per_μm_eV": 2.82, "direct_absorption_at_589_nm_per_μm": 0, "efficiency_of_an_ideal_solar_cell_0.5_μm_thick_by_direct_absorption_percent": 5.0}, "structure": {"cell": {"a": 7.527, "b": 13.04, "c": 7.457, "beta": 109.63}, "sites": [["Li", "2a", 0, 0, 0], ["Li", "4g", 0, 0.3348, 0], ["Nd", "2d", 0, 0.5, 0.5], ["Ho", "4h", 0, 0.1668, 0.5], ["Te", "4i", 0.2431, 0, 0.7571], ["Te", "8j", 0.2436, 0.1712, 0.244]], "relaxed_in": "r²SCAN+rVV10", "starting_structure": "a calculated one from the Alexandria database"}, "ground_state": {"method": "r²SCAN+rVV10", "program": "our DFT code", "energy_above_hull_meV_per_atom": 3, "magnetic_order_without_4f_moments": "none"}, "notes_on_the_results": {"notes": ["Every transition is moved up by 0.37 eV, which makes the least direct gap 2.17 eV, as in HSE06. The band gap in HSE06 is 1.47 eV, and without phonons nothing is absorbed between the two.", "The transition across r²SCAN+rVV10's least direct gap, at the zone-boundary point k = (0.5, 0.5, −0.5), is weak: its Kane energy 2|p|²/m is 0.02 eV, as a mean over polarisations. The first transition at that point whose mean Kane energy is 1 eV or more lies 0.69 eV higher.", "Direct absorption that is under 1 per μm, but can still matter in a thick piece, begins at the least direct gap of 2.17 eV.", "The polarisations' onsets lie close together: their spread, from where one reaches 1 per μm to where all do, is 0.03 eV.", "Up to 9 eV, the mean ε₂, smoothed by 0.1 eV, has peaks of 17 at 3.1 eV and 12 at 5.6 eV.", "The mean index rises by 0.5606 from 656 to 486 nm, for an Abbe number of 3.9, which doesn't count, since the crystal absorbs at or near those wavelengths.", "Sunlight (AM1.5G) offers 30.0 mA/cm² above the band gap of 1.47 eV, of which a film 500 nm thick on a mirror, with no reflection at its front, absorbs 4.8 by direct transitions. With only the radiative loss of a perfect absorber with that gap, a film's efficiency would be 5.0%. With so indirect a gap a real film also absorbs with a phonon's help, as silicon does, and could be far more efficient.", "Spin–orbit coupling, which is left out, narrows the least direct gap by an estimated 0.11 eV, and may move the onsets by as much. The absorption at 589 nm could then be much stronger.", "The remaining notes are on the crystal's structure and ground state.", "The ground state's band edges weren't searched for again with spin–orbit coupling, so its gap with that may be too wide."]}, "run_times": {"this_property": ["Our DFT code, HSE06 single point with band energies (12 atoms, 40 k-points, bands at 2 k-points): 2.8 min on 16 vCPUs (Intel Xeon).", "Our DFT code, r²SCAN+rVV10 single point with independent-particle optics (12 atoms, 60 k-points, 146 bands, k·p interpolation between the k-points): 1.8 min on 4 vCPUs (Intel Xeon).", "Our DFT code, r²SCAN+rVV10 single point with independent-particle optics (12 atoms, 60 k-points, 1 k-point for the optics, 38 empty bands): 40 s on 4 vCPUs (Intel Xeon).", "Together these used 55 vCPU-minutes."]}}